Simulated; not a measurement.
{"material": "monolayer MoSSe (Se side down) on Ni(110)", "family": "contacts to monolayer semiconductors", "design": {"channel": "Se-down-MoSSe", "contact": "Ni", "face": "(110)"}, "method": "r²SCAN+rVV10 with PAW at 420 eV and 0.1 eV of Gaussian smearing relaxes one sheet on a slab at least 6.5 Å thick, from a structure that the learned potential PET-MAD has chosen and relaxed. A metal's values are the mean of two thicknesses. The free sheet's band edges are HSE06's, with spin–orbit shifts from r²SCAN in VASP.", "check_against_measurements": {"summary": "Against published spectra of 18 monolayers on clean conductors (such as those of Bruix et al.), hole barriers were 0.20 eV off (root mean square, and 0.64 at worst), and the change from one channel to another 0.13 eV off, while three monolayer transistors' electron barriers (Xing et al. and Liu et al.) were 0.16 to 0.63 eV under the calculated ones. The change from one contact to another is much less sure: in those spectra it was 0.23 eV off, no better than predicting no change (0.20), and in devices, mostly of thicker flakes that were calculated as one sheet, it was 0.34 eV off against 0.42, a gain that rests on one laboratory's series, with only 5 of 14 large calculated changes measured at half their size or more. One more measured contact gave no result, as its relaxation didn't settle. A later comparison, with one spectrum each of MoSSe, WSSe, PtTe₂, phosphorene, arsenene and PbI₂ (such as that of Sakano et al.), was worse: their hole barriers were 0.38 eV off (0.73 for phosphorene), and a change of channel 0.41 eV, against 0.73 for predicting none. Beyond those, only the dichalcogenides of Mo and W, PtSe₂, InSe and GaSe were compared. The other properties, the metallic compounds and most of the other contacts weren't.", "properties": {"electron barrier": {"bar": "missed, with an error of 0.23 eV in a change of contact in spectra, against 0.20 for predicting no change, though it met the bar in devices and, over all the spectra, for a change of channel", "least_change_taken_as_resolved": "0.45 eV"}, "hole barrier": {"bar": "missed, with an error of 0.23 eV in a change of contact in spectra, against 0.20 for predicting no change, though it met the bar in devices and, over all the spectra, for a change of channel", "least_change_taken_as_resolved": "0.45 eV"}}, "failed": {"a barrier's change between two contacts, against spectra": "an error in a change of 0.23 eV, against a bar of 0.40 and 0.20 for predicting no change, though it beat that against devices"}}, "no_result": "The electrons did not reach self-consistency.", "run_times": ["starting structure from the learned potential PET-MAD, 2 runs (137 to 151 atoms): 117 to 136 s each on 16 vCPUs (AMD EPYC).", "r²SCAN+rVV10 relaxation in our DFT code, with no result: 9,328 s on 60 vCPUs (AMD EPYC).", "r²SCAN+rVV10 relaxation in our DFT code (151 atoms): 14,361 s on 60 vCPUs (Intel Xeon)."]}